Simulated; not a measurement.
{"formula": "HfS2", "space_group": "R-3m", "property": "effective masses", "method": {"name": "r²SCAN+rVV10 without spin–orbit coupling or phonons, as the bare bands' conductivity masses, averaged over each edge's carriers at 300 K", "program": "The DFT code and BoltzTraP2 26.3.1", "known_error": "In our tests against HSE06 with spin–orbit coupling, r²SCAN's mean masses were 8% off for the electrons of 12 semiconductors and 13% off for the holes of nine, which were mostly too light."}, "notes": ["A carrier's mass is the harmonic mean over directions.", "The distance to the next band is the least at one k-point, among the states within 0.1 eV of the edge.", "Coordinates of k are in the reciprocal axes of the conventional cell.", "The remaining notes are on the crystal's structure and ground state.", "The gap in r²SCAN+rVV10 is typically 20 to 30% too narrow, by our tests."], "structure": {"cell": {"a": 3.632, "c": 35.655}, "sites": [["Hf", "6c", 0, 0, 0.0824], ["S", "6c", 0, 0, 0.2106], ["S", "6c", 0, 0, 0.3755]], "relaxed_in": "r²SCAN+rVV10", "starting_structure": "a calculated one from the Alexandria database"}, "values": {"electron_mass_mₑ": 0.58, "electron_masses_by_direction_mₑ": {"in the ab plane": 0.45, "along c": 1.6}, "electron_density_of_states_mass_mₑ": 1.8, "effective_density_of_conduction_states_at_300_K_per_cm3": 6.1e+19, "conduction_bottom_at": "zone-boundary point k = (0.5, 0, 0.5)", "distance_to_the_next_conduction_band_eV": 0.17, "hole_mass_mₑ": 0.85, "hole_masses_by_direction_mₑ": {"in the ab plane": 2.4, "along c": 0.37}, "hole_density_of_states_mass_mₑ": 3.0, "effective_density_of_valence_states_at_300_K_per_cm3": 1.3e+20, "valence_top_at": "near k = (0.06, 0.06, 0)", "distance_to_the_next_valence_band_eV": 0.01}, "ground_state": {"method": "r²SCAN+rVV10", "program": "dft", "energy_above_hull_meV_per_atom": 0, "magnetic_order": "none"}, "run_times": {"this_property": ["r²SCAN+rVV10 single point with band energies, 2 runs (6 atoms, 100 k-points): 5 s (bands at 1 k-point) and 9 s (bands at 49 k-points) on 4 vCPUs (AMD EPYC).", "r²SCAN+rVV10 single point with band energies, 5 runs (6 atoms, 100 k-points): from 7 s (bands at 255 k-points) to 9 s (bands at 320 k-points) on 16 vCPUs (AMD EPYC), summing to 40 s.", "BoltzTraP2, band interpolation and Boltzmann transport (6 atoms, 7 bands, 748 irreducible k-points): 37 s on 4 vCPUs (AMD EPYC).", "Together these used 14 vCPU-minutes."]}}